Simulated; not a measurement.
{"material": "amorphous SiO₂/largely crystalline HfO₂ with an oxide layer of 75% Lu and 25% Ho", "family": "dipole layers between amorphous silica and largely crystalline hafnia", "design": {"dopant": "Ho", "codopant": "Lu", "share": 75}, "added_cations_1e14_per_cm2": {"Ho": 1.81, "Lu": 5.44}, "method": "Learned potentials made this structure. NEP89 quenched the two films, and PET-MAD relaxed them, and then, with every mass set to 25 u, melted the middle of the stack at 5000 K, held it at 3200 K for 4.5 ps, cooled it to 1400 K in 9 ps and then to 100 K, and relaxed it. r²SCAN in our DFT code at 500 eV (PAW, Γ point, dipole correction) then relaxed it for up to 12 steps, towards 0.12 eV/Å. Atoms tagged 0 stayed where the potentials put them, and those tagged 2 moved as one body. The undoped stacks' and crystalline oxides' values were calculated beforehand in our DFT code, with the same PAW files. A threshold shift is the vacuum step of a blank, which is the same stack with a layer of HfO₂, less this stack's. The learned potential is poor for open 4f shells, so it melted Y in place of Ho, and only the DFT relaxation tells the two apart. There Ho is trivalent, with its 4f electrons held in the core, so their levels are left out of the gap.", "check_against_measurements": "This method missed its check: for six elements, differences between mean shifts were 0.32 V off, where 0.25 was allowed and predicting no change gives 0.44. That supports a large change's direction, and not its size. The other quantities are unchecked. No measured shift was compared for Ho. No measured shift was compared for Lu.", "limits": "There is no silicon channel, gate metal or fixed charge, and the layer was put at the interface by hand. The potentials have no explicit long-range electrostatics. PET-MAD's energies favour large dipoles more than r²SCAN's do, so it probably exaggerates differences between layers. The slab's free faces can set its gap. The melt's height is fixed by an assumed volume for each oxide, which the added thickness mostly repeats.", "note": "This is one small glass. Its step scatters from glass to glass by 0.6 to 1.2 V, depending on the layer, so only the mean of many is a prediction. A state's shares are as our DFT code divides it among the atoms, and another division would give other shares.", "caution": "Some of these results are doubtful; see the notes after them.", "zero_of_the_shifts": "The blank only adds HfO₂ to HfO₂, which should shift nothing, yet its vacuum step lies 0.26 ± 0.05 V from that of the stack with no layer, for an unknown cause. So the zero of these shifts is unsure by about that much, and those from the blank were mostly more negative than the measured ones. This layer's mean shift is negative from the blank and positive from the stack with no layer, so the calculation doesn't show which way it moves a threshold.", "threshold_shift_of_all_cells_V": {"mean": -0.136, "standard_error": 0.077, "cells": 128, "mean_from_the_stack_with_no_layer": 0.129}, "r2SCAN": {"vacuum_step_hafnia_less_silica_eV": 1.392, "slab_gap_eV": 3.939, "highest_filled_state_shares": {"Si": 0.0, "O": 0.96, "Hf": 0.04, "Ho": 0.0, "Lu": 0.0}, "lowest_empty_state_shares": {"Si": 0.3, "O": 0.68, "Hf": 0.01, "Ho": 0.0, "Lu": 0.01}, "threshold_shift_V": -1.789, "largest_force_left_eV_per_angstrom": 0.051, "dopants": {"Ho": {"effective_coordination_number": 6.25, "oxygen_bond_angstrom": 2.281, "share_of_its_oxygens_on_Si": 0.33, "share_of_its_oxygens_on_Hf": 0.83}, "Lu": {"effective_coordination_number": 5.41, "oxygen_bond_angstrom": 2.201, "share_of_its_oxygens_on_Si": 0.58, "share_of_its_oxygens_on_Hf": 0.54}}, "Si_O_Si_bridges": 38, "oxygens_on_one_Si": 20, "O_O_bonds": 0}, "structure_from_the_learned_potentials": {"cell_angstrom": [10.5, 10.5, 30.0], "elements": "Si O O Si Si Si Si O O Si Si O Si O O O O O O Si O O Si O O O O Si O Si O Si O O O O O O Si O O O Si O Si O Si Si O Si O Si Si O O Si O O O O O O O Si O Si O O O O O O O O O O Hf O O O O O O Hf Hf O Hf Hf Hf Hf O Hf O O Hf Hf Hf O O O O O O Hf Hf O O O O O O O Hf O O Hf O O O O O Hf O Hf O O O O O O O Hf O Hf O Hf Hf O O O Hf O Hf Hf Ho Lu O O Ho Lu O Lu O O Lu O O Lu Lu O O O O O", "tags": "11100111110010101000110110011010100010101011100001110010100110110111010111121121121111111211121121112122112111212211122121112212122112112111221111111111111111111111", "positions_angstrom": [[9.849, 8.326, 13.412], [7.69, 3.606, 10.966], [3.801, 7.623, 10.853], [3.596, 3.694, 6.699], [5.059, 10.08, 8.519], [9.971, 5.316, 13.07], [3.272, 6.415, 11.796], [9.741, 1.266, 13.805], [6.003, 2.912, 13.009], [2.969, 4.556, 16.807], [6.963, 6.134, 8.286], [6.933, 4.547, 8.577], [9.269, 9.937, 11.076], [4.485, 0.013, 5.309], [4.017, 1.454, 12.499], [4.47, 0.942, 7.823], [1.418, 1.836, 12.291], [0.477, 1.61, 7.966], [4.698, 9.013, 7.371], [1.615, 8.083, 7.158], [0.599, 8.18, 14.511], [10.377, 5.841, 9.423], [4.222, 6.594, 6.652], [0.22, 4.596, 11.776], [4.246, 2.244, 15.034], [10.227, 4.294, 7.308], [6.672, 10.283, 8.686], [4.208, 9.135, 11.306], [4.473, 5.526, 12.464], [5.058, 1.201, 6.306], [6.989, 7.076, 12.271], [3.952, 9.093, 5.907], [10.103, 0.012, 9.804], [4.401, 7.62, 5.371], [2.312, 8.982, 5.949], [0.42, 6.954, 7.086], [4.316, 9.04, 12.993], [8.428, 6.353, 7.584], [4.222, 2.466, 9.197], [5.656, 6.439, 7.394], [8.233, 0.524, 11.599], [4.059, 3.789, 8.247], [2.738, 1.137, 11.601], [3.073, 1.904, 10.135], [7.169, 3.233, 9.516], [4.502, 2.638, 5.855], [7.608, 0.792, 7.787], [0.862, 3.185, 7.783], [8.03, 2.126, 8.658], [7.046, 7.931, 10.907], [2.559, 5.002, 15.314], [0.925, 4.94, 10.321], [9.959, 5.845, 7.825], [2.048, 3.235, 6.683], [8.464, 8.608, 10.572], [10.395, 0.1, 8.22], [6.732, 6.974, 9.636], [1.39, 3.783, 9.21], [3.802, 5.15, 6.051], [4.242, 9.953, 9.829], [2.666, 10.027, 11.554], [8.996, 0.065, 7.358], [0.964, 2.224, 15.229], [5.053, 1.796, 13.669], [0.916, 9.347, 7.959], [0.838, 1.428, 13.775], [5.694, 2.472, 9.758], [5.958, 9.097, 11.267], [6.688, 1.162, 6.471], [2.333, 5.58, 10.766], [2.917, 7.122, 7.567], [4.265, 1.244, 17.582], [4.114, 0.78, 20.645], [1.949, 3.305, 19.941], [9.406, 10.292, 19.943], [6.883, 0.305, 24.691], [5.553, 4.688, 18.814], [3.892, 5.643, 19.861], [8.813, 6.081, 23.051], [1.75, 0.527, 17.888], [6.386, 5.198, 14.631], [10.077, 4.041, 22.31], [7.527, 4.56, 19.545], [8.432, 6.609, 18.922], [1.147, 6.655, 15.852], [9.466, 3.054, 17.113], [2.979, 1.596, 19.2], [5.16, 7.663, 20.007], [0.404, 2.354, 21.372], [5.411, 5.881, 23.561], [0.345, 5.775, 19.754], [5.718, 2.157, 21.615], [1.942, 5.583, 17.619], [3.724, 9.473, 23.519], [7.37, 10.12, 19.456], [10.445, 5.96, 21.78], [7.75, 7.659, 22.345], [6.345, 6.593, 18.669], [0.895, 7.817, 17.567], [6.837, 8.621, 20.737], [6.796, 4.883, 24.535], [6.9, 1.615, 19.86], [0.516, 7.582, 22.815], [5.643, 9.924, 23.501], [2.045, 7.081, 19.277], [9.093, 7.276, 20.803], [7.557, 2.748, 22.601], [6.024, 6.441, 21.663], [6.6, 3.5, 17.412], [3.403, 7.922, 21.026], [2.135, 2.544, 22.436], [0.924, 8.567, 20.016], [2.888, 0.616, 22.264], [6.209, 7.952, 23.671], [2.463, 3.106, 17.323], [9.392, 1.446, 15.921], [10.087, 10.259, 16.534], [6.529, 0.337, 21.884], [4.769, 4.168, 22.538], [3.623, 10.002, 15.614], [3.657, 6.613, 24.063], [3.198, 4.277, 21.337], [6.046, 0.587, 14.182], [2.645, 8.886, 14.1], [8.692, 9.339, 22.962], [10.036, 0.873, 22.406], [7.796, 0.956, 17.517], [9.048, 2.468, 24.64], [9.759, 6.862, 12.661], [1.984, 5.707, 22.029], [4.604, 1.359, 23.087], [10.497, 9.514, 18.303], [8.604, 8.516, 18.352], [8.326, 0.997, 23.522], [9.265, 5.707, 17.369], [10.382, 9.421, 21.658], [8.45, 4.124, 23.736], [8.631, 4.399, 13.306], [1.547, 0.808, 20.559], [9.799, 2.799, 19.741], [2.607, 7.74, 22.819], [1.602, 9.671, 22.567], [8.066, 2.748, 18.744], [2.673, 1.19, 16.141], [8.18, 4.582, 15.631], [4.451, 6.05, 14.686], [4.494, 4.979, 17.039], [2.933, 7.554, 15.639], [0.469, 4.068, 18.375], [6.459, 8.939, 13.675], [7.784, 2.405, 15.116], [6.577, 4.985, 12.515], [4.68, 3.203, 20.011], [5.763, 9.316, 18.596], [4.641, 8.694, 16.877], [1.778, 0.207, 14.243], [10.306, 9.388, 12.238], [6.028, 1.705, 16.393], [8.021, 2.18, 12.8], [10.435, 5.407, 14.664], [2.549, 7.013, 13.115], [8.503, 8.795, 14.097], [3.68, 7.793, 18.461], [5.592, 7.818, 15.231]]}, "structure_after_r2SCAN": {"cell_angstrom": [10.5, 10.5, 30.0], "elements": "Si O O Si Si Si Si O O Si Si O Si O O O O O O Si O O Si O O O O Si O Si O Si O O O O O O Si O O O Si O Si O Si Si O Si O Si Si O O Si O O O O O O O Si O Si O O O O O O O O O O Hf O O O O O O Hf Hf O Hf Hf Hf Hf O Hf O O Hf Hf Hf O O O O O O Hf Hf O O O O O O O Hf O O Hf O O O O O Hf O Hf O O O O O O O Hf O Hf O Hf Hf O O O Hf O Hf Hf Ho Lu O O Ho Lu O Lu O O Lu O O Lu Lu O O O O O", "tags": "11100111110010101000110110011010100010101011100001110010100110110111010111121121121111111211121121112122112111212211122121112212122112112111221111111111111111111111", "positions_angstrom": [[9.937, 8.356, 13.367], [7.751, 3.63, 10.92], [3.92, 7.587, 10.695], [3.596, 3.694, 6.699], [5.059, 10.08, 8.519], [10.09, 5.358, 13.002], [3.341, 6.452, 11.721], [9.816, 1.37, 13.664], [6.019, 3.093, 12.878], [3.204, 4.523, 16.53], [6.963, 6.134, 8.286], [6.933, 4.547, 8.577], [9.314, 9.948, 11.043], [4.485, 0.013, 5.309], [4.101, 1.493, 12.364], [4.47, 0.942, 7.823], [1.486, 1.846, 12.116], [0.477, 1.61, 7.966], [4.698, 9.013, 7.371], [1.615, 8.083, 7.158], [0.692, 8.215, 14.424], [10.452, 5.871, 9.401], [4.222, 6.594, 6.652], [0.368, 4.661, 11.736], [4.36, 2.34, 14.893], [10.227, 4.294, 7.308], [6.672, 10.283, 8.686], [4.328, 9.067, 11.227], [4.567, 5.721, 12.527], [5.058, 1.201, 6.306], [7.076, 7.241, 12.244], [3.952, 9.093, 5.907], [10.15, 0.075, 9.804], [4.401, 7.62, 5.371], [2.312, 8.982, 5.949], [0.42, 6.954, 7.086], [4.493, 8.843, 12.883], [8.428, 6.353, 7.584], [4.248, 2.452, 9.161], [5.656, 6.439, 7.394], [8.242, 0.486, 11.587], [4.059, 3.789, 8.247], [2.808, 1.11, 11.516], [3.087, 1.835, 10.034], [7.179, 3.238, 9.502], [4.502, 2.638, 5.855], [7.608, 0.792, 7.787], [0.862, 3.185, 7.783], [8.03, 2.126, 8.658], [7.124, 8.002, 10.834], [2.835, 5.067, 15.058], [1.037, 4.982, 10.282], [9.959, 5.845, 7.825], [2.048, 3.235, 6.683], [8.545, 8.637, 10.436], [10.395, 0.1, 8.22], [6.775, 6.948, 9.648], [1.39, 3.783, 9.21], [3.802, 5.15, 6.051], [4.193, 9.953, 9.794], [2.783, 9.982, 11.632], [8.996, 0.065, 7.358], [1.16, 2.376, 14.986], [5.125, 1.928, 13.511], [0.916, 9.347, 7.959], [0.903, 1.524, 13.612], [5.709, 2.475, 9.74], [6.035, 9.182, 11.078], [6.688, 1.162, 6.471], [2.514, 5.507, 10.663], [2.917, 7.122, 7.567], [4.504, 1.031, 17.302], [4.428, 0.754, 20.386], [2.224, 3.259, 19.684], [9.713, 10.288, 19.698], [7.21, 0.265, 24.43], [5.774, 4.712, 18.62], [4.138, 5.622, 19.613], [9.14, 6.041, 22.789], [2.044, 0.439, 17.662], [6.676, 5.39, 14.549], [10.404, 4.001, 22.048], [7.688, 4.53, 19.439], [8.605, 6.708, 18.71], [1.425, 6.674, 15.623], [9.699, 3.043, 16.92], [3.269, 1.545, 18.954], [5.454, 7.699, 19.743], [0.709, 2.326, 21.112], [5.738, 5.842, 23.299], [0.773, 5.725, 19.55], [6.031, 2.151, 21.367], [2.202, 5.552, 17.361], [4.051, 9.433, 23.257], [7.672, 10.131, 19.242], [10.779, 5.916, 21.534], [8.077, 7.62, 22.083], [6.578, 6.59, 18.41], [1.149, 7.788, 17.342], [7.242, 8.536, 20.425], [7.122, 4.843, 24.273], [7.198, 1.622, 19.627], [0.842, 7.542, 22.553], [5.97, 9.884, 23.239], [2.35, 7.05, 19.036], [9.429, 7.209, 20.536], [7.884, 2.708, 22.34], [6.311, 6.439, 21.394], [6.862, 3.576, 17.219], [3.698, 7.915, 20.754], [2.462, 2.504, 22.174], [1.237, 8.559, 19.762], [3.214, 0.576, 22.002], [6.536, 7.912, 23.409], [2.732, 3.07, 17.083], [9.469, 1.441, 15.784], [10.387, 10.359, 16.352], [6.856, 0.297, 21.622], [5.096, 4.128, 22.276], [3.763, 10.138, 15.175], [3.984, 6.573, 23.801], [3.48, 4.215, 21.102], [6.205, 0.761, 13.944], [2.677, 8.97, 13.807], [9.019, 9.299, 22.701], [10.363, 0.833, 22.144], [7.964, 0.974, 17.253], [9.375, 2.428, 24.379], [9.778, 6.894, 12.627], [2.311, 5.667, 21.767], [4.93, 1.319, 22.826], [10.812, 9.506, 18.072], [8.87, 8.561, 18.075], [8.652, 0.957, 23.26], [9.451, 5.638, 17.307], [10.712, 9.384, 21.408], [8.776, 4.084, 23.474], [8.761, 4.428, 13.202], [1.862, 0.771, 20.3], [10.065, 2.833, 19.525], [2.934, 7.7, 22.557], [1.929, 9.631, 22.305], [8.317, 2.831, 18.572], [2.76, 1.208, 15.858], [8.422, 4.619, 15.52], [4.787, 6.247, 14.774], [4.728, 4.949, 16.798], [3.121, 7.685, 15.357], [0.738, 4.077, 18.157], [6.591, 9.07, 13.631], [7.903, 2.515, 14.96], [6.708, 5.123, 12.459], [4.939, 3.163, 19.754], [5.991, 9.365, 18.486], [4.715, 9.099, 16.771], [1.73, 0.237, 14.097], [10.373, 9.393, 12.162], [6.203, 1.828, 16.202], [8.039, 2.219, 12.727], [10.596, 5.416, 14.572], [2.37, 7.147, 12.794], [8.625, 8.892, 14.074], [3.966, 7.781, 18.17], [5.828, 8.09, 15.305]]}, "notes_on_the_results": {"known_limit": "Where our DFT code holds a lanthanide's 4f shell in the core, it uses pslibrary's PAW files with an added f projector. That projector was set by agreement with VASP, so a repeat in VASP isn't wholly independent. "}, "run_times": ["melt and quench of 2 cells with the learned potential PET-MAD, 64 runs (164 atoms): 2,231 to 6,120 s each on 4 vCPUs (AMD EPYC, Intel Xeon).", "r²SCAN relaxation in our DFT code, 128 runs (164 atoms): 119 to 1,340 s each on 16 vCPUs (AMD EPYC, Intel Xeon).", "HSE06 single point in our DFT code, 4 runs (164 atoms): 562 to 1,025 s each on 16 vCPUs (AMD EPYC, Intel Xeon)."]}